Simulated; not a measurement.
{"formula": "C18H16N2O2S2", "space_group": "P-1", "property": "Bader charges", "method": {"name": "r²SCAN+rVV10, with Bader's analysis of the density", "program": "our DFT code", "known_error": "In our tests on over 100 crystals, our DFT code's and VASP's mean charges of an element differed by 0.01 e in the median, and by about 0.3 e at most, in perchlorates, where our DFT code's match a calculation with all the electrons."}, "notes": ["Sites are numbered by element in the order of the structure's list, and are given only where an element's atoms differ by 0.05 e or more.", "A Bader charge is not an oxidation state: in a salt it's usually smaller, and in an alloy it also counts how the atoms share the space.", "Our own script averages the atoms' charges, and gives any maximum of the density on a bond between two like atoms of a non-metal or metalloid to those atoms.", "The remaining notes are on the crystal's structure and ground state.", "In a crystal of molecules, the gap in r²SCAN+rVV10 was typically 35 to 45% narrower than by G₀W₀ in our tests."], "structure": {"cell": {"a": 7.677, "b": 7.661, "c": 15.21, "alpha": 82.64, "beta": 84.07, "gamma": 60.71}, "sites": [["C", "2i", 0.0131, 0.2412, 0.486], ["C", "2i", 0.0274, 0.7948, 0.671], ["C", "2i", 0.0661, 0.2797, 0.6229], ["C", "2i", 0.1051, 0.7596, 0.5827], ["C", "2i", 0.1501, 0.7901, 0.7338], ["C", "2i", 0.241, 0.3611, 0.9029], ["C", "2i", 0.2347, 0.2343, 0.8338], ["C", "2i", 0.2526, 0.9538, 0.1307], ["C", "2i", 0.2491, 0.0851, 0.9717], ["C", "2i", 0.2562, 0.8031, 0.1937], ["C", "2i", 0.2544, 0.9312, 0.0397], ["C", "2i", 0.2525, 0.2287, 0.5603], ["C", "2i", 0.2631, 0.6328, 0.1675], ["C", "2i", 0.2623, 0.7579, 0.0151], ["C", "2i", 0.267, 0.6083, 0.0781], ["C", "2i", 0.3022, 0.72, 0.561], ["C", "2i", 0.3446, 0.7513, 0.7107], ["C", "2i", 0.4227, 0.7147, 0.6243], ["H", "2i", 0.0028, 0.4263, 0.6487], ["H", "2i", 0.0894, 0.1636, 0.6771], ["H", "2i", 0.1046, 0.5061, 0.9053], ["H", "2i", 0.093, 0.8195, 0.8013], ["H", "2i", 0.0989, 0.3116, 0.797], ["H", "2i", 0.2543, 0.8188, 0.2637], ["H", "2i", 0.2649, 0.5185, 0.2181], ["H", "2i", 0.2659, 0.7425, 0.945], ["H", "2i", 0.2737, 0.4745, 0.0581], ["H", "2i", 0.2928, 0.3487, 0.5513], ["H", "2i", 0.3579, 0.6947, 0.4929], ["H", "2i", 0.3684, 0.3891, 0.8911], ["H", "2i", 0.3662, 0.1769, 0.7882], ["H", "2i", 0.3841, 0.0902, 0.5831], ["H", "2i", 0.4329, 0.7541, 0.7613], ["H", "2i", 0.4261, 0.3133, 0.3938], ["O", "2i", 0.0807, 0.7119, 0.433], ["O", "2i", 0.2326, 0.0628, 0.8865], ["N", "2i", 0.1945, 0.2053, 0.4757], ["N", "2i", 0.2572, 0.2405, 0.9873], ["S", "2i", 0.2251, 0.1479, 0.3003], ["S", "2i", 0.2395, 0.1759, 0.163]], "relaxed_in": "r²SCAN+rVV10", "starting_structure": "a measured one from the Crystallography Open Database"}, "values": {"mean_charges_e": {"C": 0.2, "H": 0.06, "O": -1.12, "N": -1.22, "S": 0.08}, "charges_of_unlike_sites_e": {"C1": 1.29, "C2": -0.18, "C3": 0.41, "C4": 0.01, "C5": -0.02, "C6": 0.32, "C7": 0.42, "C8": -0.18, "C9": 1.31, "C10": -0.02, "C11": 0.03, "C12": 0.33, "C13": -0.04, "C14": -0.02, "C15": -0.03, "C16": -0.03, "C17": -0.04, "C18": -0.03, "H1": 0.05, "H2": 0.05, "H3": 0.06, "H4": 0.08, "H5": 0.04, "H6": 0.08, "H7": 0.05, "H8": 0.07, "H9": 0.11, "H10": 0.03, "H11": 0.08, "H12": 0.04, "H13": 0.04, "H14": 0.06, "H15": 0.06, "H16": 0.1}, "mean_basin_volumes_Å3": {"C": 9.7, "H": 6.2, "O": 14.5, "N": 14.6, "S": 23.2}}, "ground_state": {"method": "r²SCAN+rVV10", "program": "our DFT code", "energy_above_hull_meV_per_atom": 226, "magnetic_order": "none"}, "notes_on_the_results": {"notes": ["The remaining notes are on the crystal's structure and ground state.", "Its volume ends 7% smaller than in the measured structure from which it began. The calculation leaves out thermal and zero-point expansion."]}, "run_times": {"this_property": ["Our DFT code, r²SCAN+rVV10 single point with Bader charges (80 atoms, 60 k-points): 92 s on 16 vCPUs (Intel Xeon)."]}}